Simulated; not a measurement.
{"formula": "BaGa2Al4", "space_group": "Cmmm", "property": "Bader charges", "method": {"name": "r²SCAN, with Bader's analysis of the density", "program": "our DFT code", "known_error": "In our tests on over 100 crystals, our DFT code's and VASP's mean charges of an element differed by 0.01 e in the median, and by about 0.3 e at most, in perchlorates, where our DFT code's match a calculation with all the electrons."}, "notes": ["Sites are numbered by element in the order of the structure's list, and are given only where an element's atoms differ by 0.05 e or more.", "A Bader charge is not an oxidation state: in a salt it's usually smaller, and in an alloy it also counts how the atoms share the space.", "Our own script averages the atoms' charges, and gives any maximum of the density on a bond between two like atoms of a non-metal or metalloid to those atoms.", "Electrons between the atoms, as in an electride, count as an atom's unless the density has a maximum there."], "values": {"mean_charges_e": {"Ba": 1.19, "Ga": -1.33, "Al": 0.37}, "charges_of_unlike_sites_e": {"Al1": 0.29, "Al2": 0.44}, "mean_basin_volumes_Å3": {"Ba": 26.6, "Ga": 27.2, "Al": 16.6}}, "structure": {"cell": {"a": 4.478, "b": 15.052, "c": 4.368}, "sites": [["Ba", "2a", 0, 0, 0], ["Ga", "4j", 0, 0.4029, 0.5], ["Al", "4i", 0, 0.3052, 0], ["Al", "4j", 0, 0.1912, 0.5]], "relaxed_in": "r²SCAN", "starting_structure": "a calculated one from the Alexandria database"}, "ground_state": {"method": "r²SCAN", "program": "our DFT code", "energy_above_hull_meV_per_atom": 58, "magnetic_order": "none"}, "run_times": {"this_property": ["Our DFT code, r²SCAN single point with Bader charges (7 atoms, 576 k-points): 17 s on 4 vCPUs (AMD EPYC)."]}}